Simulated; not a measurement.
{"formula": "Gd2SCl4", "space_group": "C2/c", "property": "relaxed structure and formation energy", "method": {"name": "r²SCAN", "program": "dft", "known_error": "On oxides and halides in our tests, it missed measured formation enthalpies by 0.07 eV per atom and volumes by 1% on average. Its competing phases and elements may have used any of our builds. Put on one zero, their energies agreed within 0.13 meV per atom in nine of ten, but about one magnetic run in fifty ended in another state."}, "notes": ["A learned potential took the relaxation's first steps, and DFT finished it. No distortion of lower symmetry was looked for, except any that an order of spins or orbitals brings, so the crystal may be unstable against one.", "The hull is built from a list of measured and predicted phases of these elements, in the same method. Most of those were relaxed by a learned potential and then loosely by DFT, which in a few left the potential's cell as it was.", "A label such as Cl1 counts that element's sites, in the structure's order.", "The relaxed crystal is itself among the listed phases, one from the Materials Project.", "The gap of a halide in r²SCAN is typically 25 to 35% too narrow, by our tests.", "r²SCAN can choose the wrong magnetic order, or give one to a crystal that really has none."], "caution": "Some of these results are doubtful; see the notes after them.", "structure": {"cell": {"a": 15.255, "b": 6.374, "c": 6.949, "beta": 98.03}, "sites": [["Gd", "8f", 0.1076, 0.2055, 0.0777], ["S", "4e", 0, 0.9358, 0.25], ["Cl", "8f", 0.0899, 0.3992, 0.4222], ["Cl", "8f", 0.2191, 0.0809, 0.8192]], "relaxed_in": "r²SCAN", "before_relaxation": {"source": "a calculated one from the Materials Project", "space_group": "C2/c", "cell": {"a": 15.21, "b": 6.375, "c": 6.954, "beta": 97.97}, "sites": [["Gd", "8f", 0.1074, 0.2061, 0.0778], ["S", "4e", 0, 0.9349, 0.25], ["Cl", "8f", 0.0894, 0.3975, 0.4233], ["Cl", "8f", 0.2195, 0.0814, 0.8193]]}}, "values": {"formation_energy_eV_per_atom": -2.551, "energy_above_hull_meV_per_atom": 2, "cohesive_energy_eV_per_atom": 4.86, "band_gap_eV": 3.06, "gap_is_direct": true, "least_direct_gap_eV": 3.06, "density_g_per_cm3": 4.85, "volume_Å3_per_atom": 23.89, "magnetic_order": "antiferromagnetic", "kind_of_order_is_decided_in_this_method": false, "net_moment_μB_per_formula_unit": 0.0, "dimensions_of_bonding": 3, "is_polar": false, "nearest_neighbours_Å": {"Gd–Cl": 2.74, "Gd–S": 2.76}, "neighbours": {"Gd": "6 Cl at 2.74 to 3.26 Å and 2 S at 2.76 and 2.77 Å", "S": "4 Gd (2 at 2.76 and 2 at 2.77 Å)", "Cl1": "3 Gd (2 at 2.74 and 1 at 3.26 Å, the nearest two 138° apart)", "Cl2": "3 Gd (1 at 2.76, 1 at 2.87 and 1 at 2.97 Å)"}, "lowest_mixture_of_other_formulas": [{"formula": "GdCl3", "space_group": "P6_3/m", "share_of_atoms": 0.571, "formation_energy_eV_per_atom": -2.603, "structure_is_from": "the Materials Project"}, {"formula": "GdSCl", "space_group": "P2_1/c", "share_of_atoms": 0.429, "formation_energy_eV_per_atom": -2.489, "structure_is_by_analogy": true}], "energy_above_that_mixture_meV_per_atom": 2}, "notes_on_the_results": {"notes": ["The lowest orders that were compared lie within 1 meV per magnetic atom of each other, so in this method the crystal would order only below about 10 K, if at all, unless other pairs of spins couple more strongly.", "Through its 2 S and 6 Cl, Gd shares a face with 1 Gd, edges with 5 Gd, and corners with 5 Gd.", "The formation energy is relative to ferromagnetic hcp Gd, orthorhombic S₈ and Cl₂ molecules.", "Learned potentials relaxed some other structures of this formula and put them higher, and DFT didn't calculate them, so one may still be lower.", "The magnetic order is undecided, since the lowest states are too close to rank with confidence.", "The band gap is direct, at a point near k = (0, 0.39, 0). The conduction bands are as low at Γ, to within 0.01 eV. Here k is in the reciprocal axes of the conventional cell."]}, "run_times": {"relaxation_and_ground_state": ["r²SCAN single point, 5 runs (14 atoms, spin-polarised): from 17 s (48 k-points, light settings) to 22 s (36 k-points) on 4 vCPUs (AMD EPYC), summing to 93 s.", "r²SCAN single point, 11 runs (spin-polarised): from 5 s (14 atoms, 36 k-points, light settings) to 29 s (14 atoms, 120 k-points) on 16 vCPUs (AMD EPYC), summing to 2.3 min.", "r²SCAN relaxation (14 atoms, 36 k-points, spin-polarised, 6 steps): 16 s on 16 vCPUs (AMD EPYC).", "r²SCAN single point with band energies, 2 runs (14 atoms, 120 k-points, spin-polarised): 32 s (bands at 33 k-points) and 40 s (bands at 79 k-points) on 16 vCPUs (AMD EPYC).", "Together these used 66 vCPU-minutes."]}}